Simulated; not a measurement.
{"formula": "Cu6Fe2SnS8", "space_group": "P-4m2", "property": "surface energy and band edges", "of": {"face": "(1 0 0)", "terminations": ["S (out of Cu2S2), with CuFe2S2 at 1.83 Å, Cu2S2 at 3.69 Å and CuSnS2 at 5.61 Å beneath it as cut", "Cu2S (out of Cu2S2), with CuSnS2 at 1.92 Å beneath it as cut"]}, "method": {"name": "r²SCAN on a slab", "program": "dft"}, "notes": ["The cut shares one plane's atoms unevenly between the two sides, and a face that ends in a whole plane can have very different values.", "The slab's two sides differ, so its energy and stress are their means, and any pair of numbers is in the order of the terminations.", "The slab is bare and stoichiometric. A learned potential (PET-OMat) chose its cut.", "The values leave out spin–orbit coupling.", "The remaining notes are on the crystal's structure and ground state.", "r²SCAN can choose the wrong magnetic order, or give one to a crystal that really has none."], "caution": "Some of these results are doubtful; see the notes after them.", "values": {"mean_surface_energy_J_per_m2": null, "ionisation_energy_eV": null, "electron_affinity_eV": null}, "structure": {"cell": {"a": 7.555, "c": 5.341}, "sites": [["Cu", "2g", 0, 0.5, 0.5035], ["Cu", "4h", 0.2515, 0.2515, 0], ["Fe", "1a", 0, 0, 0], ["Fe", "1d", 0, 0, 0.5], ["Sn", "1c", 0.5, 0.5, 0.5], ["S", "4j", 0.2427, 0, 0.251], ["S", "4k", 0.2358, 0.5, 0.242]], "relaxed_in": "r²SCAN", "starting_structure": "a measured one from the Crystallography Open Database", "slab": {"atoms": 51, "thickness_A": 22.7, "surface_cell": {"a": 5.34, "b": 7.56, "gamma": 90.0}}}, "ground_state": {"method": "r²SCAN", "program": "dft", "energy_above_hull_meV_per_atom": 9, "magnetic_order": "ferrimagnetic"}, "notes_on_the_results": {"notes": ["As cut, the slab seems to have an electric field inside, from a polar cut or from charge that passes between its sides, and it wasn't relaxed. Another termination of this face needn't have one. Such a field tilts a slab's levels, and makes its energy depend on its thickness. So its figures are unreliable, and none is given as a value.", "The cut breaks 14.9 Cu–S (2.26 to 2.34 Å) bonds per nm², besides 5.0 Cu–Fe (2.69 Å) contacts, for the two new faces together.", "The remaining notes are on the crystal's structure and ground state.", "Calculated moments can open a gap as narrow as this crystal's in one that is really a metal, as r²SCAN's do in TaSe₂, though a real gap may also be wider."], "on_the_method": {"known_error": "None applies, since it gives no value."}}, "run_times": {"this_property": ["The learned potential PET-OMat, first guess at the structure, which DFT may not use (17 atoms): 8 s on 4 vCPUs (Intel Xeon).", "The learned potential PET-OMat, screening and relaxations of candidate slabs, 4 runs (at most 96 atoms): from 49 s (1 face) to 5.3 min (12 faces) on 16 vCPUs, summing to 8.7 min.", "r²SCAN relaxation in a fixed cell, 8 runs (spin-polarised, cell with vacuum): from 75 s (34 atoms, 15 k-points, 6 steps) to 6.5 min (85 atoms, 16 k-points, 5 steps) on 16 vCPUs (AMD EPYC), summing to 22 min.", "r²SCAN single point, 21 runs (spin-polarised): from 22 s (34 atoms, 6 k-points, cell with vacuum) to 14 min (102 atoms, 40 k-points, cell with vacuum) on 16 vCPUs (AMD EPYC), summing to 1.7 h.", "r²SCAN single point, 3 runs (17 atoms, spin-polarised): from 73 s (120 k-points) to 1.8 min (132 k-points) on 4 vCPUs (AMD EPYC), summing to 4.7 min.", "r²SCAN single point with band energies (51 atoms, 18 k-points, bands at 18 k-points, spin-polarised, cell with vacuum): 2.6 min on 16 vCPUs (AMD EPYC).", "r²SCAN single point with band energies, 2 runs (17 atoms, bands at 1 k-point, spin-polarised): 20 s (36 k-points) and 28 s (64 k-points) on 4 vCPUs (AMD EPYC).", "HSE06 single point with band energies (17 atoms, 36 k-points, bands at 5 k-points, spin-polarised): 75 s on 16 vCPUs (AMD EPYC).", "HSE06 single point, 3 runs (spin-polarised, cell with vacuum): from 3.6 min (34 atoms, 6 k-points) to 13 min (51 atoms, 9 k-points) on 16 vCPUs (AMD EPYC), summing to 22 min.", "Together these used 42 vCPU-hours.", "These runs were for 5 cuts of its faces together."]}}